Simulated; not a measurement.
{"formula": "C15H18ClNO2", "space_group": "P-1", "property": "orbital make-up of the electronic states", "method": {"name": "r²SCAN+rVV10, with Löwdin's projections of the states", "program": "our DFT code", "known_error": "In our tests on 61 crystals, our DFT code and VASP agreed within 0.05 eV on a centre and 1 point on a share nine times in ten, but another choice of orbitals often changes a share by 10 to 60% of itself, and typically moves a centre by 0.1 eV, or by 0.3 for an early metal's d and 0.7 for a metal's p."}, "notes": ["Our DFT code projects the states on free atoms' orbitals, made orthogonal by Löwdin's method, and our own script averages over energy, so counts and shares are approximate.", "A shell's centre is the mean energy of the middle 80% of its filled states, over all its element's atoms, and its marks are the means around their 10% and 90% points. Its count includes its share of the bonds, so a formally empty shell has one too.", "Energies are from the valence-band top, and states are counted down to −12 eV. A shell may have gaps between its marks, so its centre is a mean and needn't be a level. Weight in a distant band can pull a mark far out, and the centre too.", "The shares of the highest filled and the lowest empty state are means over any states that are degenerate with them. Those within 0.3 eV can differ, since a flatter band nearby can outweigh that state.", "The rest of the states lies in shells that aren't named, such as most elements' outer s, or in no orbital, as between the atoms.", "The remaining notes are on the crystal's structure and ground state.", "In a crystal of molecules, the gap in r²SCAN+rVV10 was typically 35 to 45% narrower than by G₀W₀ in our tests."], "caution": "Some of these results are doubtful; see the notes after them.", "values": {"filled_shells": {"C 2p": {"electrons_per_atom": 2.8, "centre_eV": -4.91, "lower_mark_eV": -9.0, "upper_mark_eV": -1.7}, "H 1s": {"electrons_per_atom": 0.7, "centre_eV": -5.34, "lower_mark_eV": -9.7, "upper_mark_eV": -2.5}, "O 2p": {"electrons_per_atom": 4.6, "centre_eV": -3.45, "lower_mark_eV": -7.1, "upper_mark_eV": -0.6}, "N 2p": {"electrons_per_atom": 3.7, "centre_eV": -5.81, "lower_mark_eV": -10.3, "upper_mark_eV": -0.6}, "Cl 3p": {"electrons_per_atom": 5.1, "centre_eV": -3.41, "lower_mark_eV": -6.8, "upper_mark_eV": -1.7}}, "shares_within_0.3_eV_of_the_valence_band_top_percent": {"C 2p": 57, "N 2p": 21, "Cl 3p": 10, "O 2p": 10, "H 1s": 1, "the rest": 1}, "shares_within_0.3_eV_of_the_conduction_band_bottom_percent": {"C 2p": 59, "O 2p": 21, "H 1s": 13, "the rest": 7}, "shares_of_the_highest_filled_state_percent": {"C 2p": 59, "N 2p": 20, "Cl 3p": 10, "O 2p": 9, "H 1s": 1, "the rest": 1}, "shares_of_the_lowest_empty_state_percent": {"C 2p": 57, "O 2p": 22, "H 1s": 14, "the rest": 6}}, "structure": {"cell": {"a": 5.296, "b": 8.656, "c": 14.479, "alpha": 80.94, "beta": 87.24, "gamma": 89.1}, "sites": [["C", "2i", 0.049, 0.4358, 0.1708], ["C", "2i", 0.0386, 0.0601, 0.6152], ["C", "2i", 0.0491, 0.0098, 0.7199], ["C", "2i", 0.074, 0.5592, 0.6676], ["C", "2i", 0.1188, 0.5176, 0.7619], ["C", "2i", 0.1362, 0.8801, 0.1381], ["C", "2i", 0.1366, 0.3519, 0.3612], ["C", "2i", 0.1828, 0.929, 0.2322], ["C", "2i", 0.2287, 0.8732, 0.3991], ["C", "2i", 0.2629, 0.3468, 0.1986], ["C", "2i", 0.293, 0.807, 0.3083], ["C", "2i", 0.3042, 0.3056, 0.2942], ["C", "2i", 0.3299, 0.7695, -0.0001], ["C", "2i", 0.3701, 0.8062, 0.0972], ["C", "2i", 0.4416, 0.3067, 0.0412], ["H", "2i", -0.0208, 0.7973, 0.1454], ["H", "2i", 0.0124, 0.4691, 0.0977], ["H", "2i", 0.0944, 0.9646, 0.5773], ["H", "2i", 0.077, 0.9833, 0.0898], ["H", "2i", 0.1795, 0.153, 0.5965], ["H", "2i", 0.1716, 0.3221, 0.435], ["H", "2i", 0.2417, 0.785, 0.4614], ["H", "2i", 0.1703, 0.6896, 0.002], ["H", "2i", 0.201, 0.694, 0.3106], ["H", "2i", 0.2834, 0.4482, 0.784], ["H", "2i", 0.3145, 0.0279, 0.2205], ["H", "2i", 0.2784, 0.875, 0.9522], ["H", "2i", 0.3593, 0.9677, 0.4049], ["H", "2i", 0.4189, 0.6979, 0.1428], ["H", "2i", 0.4114, 0.7675, 0.8328], ["H", "2i", 0.4711, 0.2374, 0.3155], ["H", "2i", 0.4954, 0.789, 0.2964], ["H", "2i", 0.5324, 0.884, 0.0954], ["O", "2i", 0.2214, 0.9354, 0.7588], ["O", "2i", 0.2754, 0.3733, 0.9935], ["N", "2i", 0.4413, 0.2936, 0.1366], ["Cl", "2i", 0.2783, 0.4938, 0.5837]], "relaxed_in": "r²SCAN+rVV10", "starting_structure": "a measured one from the Crystallography Open Database"}, "ground_state": {"method": "r²SCAN+rVV10", "program": "our DFT code", "energy_above_hull_meV_per_atom": 168, "magnetic_order": "none"}, "notes_on_the_results": {"notes": ["What a shell has below the lowest energy that is counted, as in the 2s bands of N, O and F, is left out, so its count can be short. That limit may run through a band here, so the marks and centres of N 2p may depend on it.", "The remaining notes are on the crystal's structure and ground state.", "Its volume ends 8% smaller than in the measured structure from which it began. The calculation leaves out thermal and zero-point expansion."]}, "run_times": {"this_property": ["Our DFT code, r²SCAN+rVV10 single point with density of states (74 atoms, 45 k-points, 308-point k-mesh for the density of states): 4.5 min on 16 vCPUs (AMD EPYC)."]}}